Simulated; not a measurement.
{"formula": "Sr4CuRu3O12", "space_group": "Im-3m", "property": "magnetic moments under pressure", "method": {"name": "r²SCAN, from cells of slightly less and more volume with the shape and atoms relaxed, at 0 K", "program": "dft", "known_error": "In our tests of r²SCAN on three strongly magnetic metals, the net moment's fall with pressure was within 12% of the measured one in two of them, but three times too small in YFe₂, and in 29 crystals whose d ln m/d ln V was 1 or more, another meta-GGA found no magnetic order in half, and typically differed by a factor of two in the rest."}, "notes": ["The remaining notes are on the crystal's structure and ground state.", "r²SCAN binds monovalent Cu in oxides too weakly against divalent Cu and the metal, by about 0.1 eV for each Cu atom in our test against measurement. So it makes Cu₂O unstable against CuO and Cu, though the real one is stable.", "Without a U, r²SCAN can turn an insulating oxide or halide with moments into a metal.", "r²SCAN can give a metal moments that are too large, or that the real one lacks, and can choose the wrong order."], "caution": "Some of these results are doubtful; see the notes after them.", "values": {"log_moment_slope_with_log_volume": 0.73, "hydrostatic_bulk_modulus_GPa": 160}, "structure": {"cell": {"a": 7.862}, "sites": [["Sr", "8c", 0.25, 0.25, 0.25], ["Cu", "2a", 0, 0, 0], ["Ru", "6b", 0, 0.5, 0.5], ["O", "12d", 0.25, 0, 0.5], ["O", "12e", 0.2567, 0, 0]], "relaxed_in": "r²SCAN", "starting_structure": "a calculated one from the Alexandria database"}, "ground_state": {"method": "r²SCAN", "program": "dft", "energy_above_hull_meV_per_atom": 32, "magnetic_order": "antiferromagnetic"}, "notes_on_the_results": {"notes": ["With 2% less and more volume (steps of 0.02 in ln V), and the shape and atoms relaxed, in the same magnetic order, the pressure changes by +3.38 and −3.02 GPa, which is a bulk modulus of 160 GPa.", "The integral of the spin density's size, which is 0.39 μB per atom, changes by −1.31% when squeezed and by +1.60% when stretched, so d ln m/d ln V is 0.73.", "Its elastic constants didn't settle whether the structure is mechanically stable, and these results are for it with its symmetry kept.", "The remaining notes are on the crystal's structure and ground state.", "The ground state leaves out spin–orbit coupling, which is strong on Ru, and can change or remove the moments, and with them the order and any gap."]}, "run_times": {"this_property": ["r²SCAN relaxation in a fixed cell, 3 runs (40 atoms, 256 k-points, spin-polarised, 3 steps): 39 to 67 s each on 16 vCPUs (Intel Xeon), summing to 2.6 min."]}}